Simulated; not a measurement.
{"formula": "FeCoPd2", "space_group": "P4/mmm", "property": "relaxed structure and formation energy", "method": {"name": "r²SCAN", "program": "dft", "known_error": "On magnetic metals in our tests, it missed measured formation enthalpies by 0.08 eV per atom and volumes by 2% on average. Its competing phases and elements may have used any of our builds. Put on one zero, their energies agreed within 0.13 meV per atom in nine of ten, but about one magnetic run in fifty ended in another state."}, "notes": ["A learned potential took the relaxation's first steps, and DFT finished it. No distortion of lower symmetry was looked for, except any that an order of spins or orbitals brings, so the crystal may be unstable against one.", "The hull is built from a list of measured and predicted phases of these elements, in the same method. Most of those were relaxed by a learned potential and then loosely by DFT, which in a few left the potential's cell as it was.", "In our tests the cohesive energies of 22 transition metals missed by 0.4 eV per atom on average, and a compound carries its elements' errors in proportion.", "The states at the Fermi level are averaged over about 0.1 eV.", "Our list of phases has no other structure of this formula, so none was compared.", "r²SCAN puts the magnetic metals Cr, Fe and Co too low in energy beside many of their compounds, so one that has been made can seem unstable, most of all where that element is among its competing phases. In our tests, the formation energies of CoSb, Co₂P, Zr₂Co, HfCo₂, FeGe, FeSi and Cr₃Si lay about 0.1 to 0.2 eV per atom above measured ones, but those of Pt's alloys with Cr or Fe (CrPt₃, FePt, FePt₃ and Fe₃Pt) lay about as far below.", "r²SCAN can give a metal moments that are too large, or that the real one lacks, and can choose the wrong order."], "structure": {"cell": {"a": 3.792, "c": 3.736}, "sites": [["Fe", "1a", 0, 0, 0], ["Co", "1c", 0.5, 0.5, 0], ["Pd", "2e", 0, 0.5, 0.5]], "relaxed_in": "r²SCAN", "before_relaxation": {"source": "a calculated one from the Alexandria database", "space_group": "P4/mmm", "cell": {"a": 3.804, "c": 3.773}, "sites": [["Fe", "1a", 0, 0, 0], ["Co", "1c", 0.5, 0.5, 0], ["Pd", "2e", 0, 0.5, 0.5]]}}, "values": {"formation_energy_eV_per_atom": -0.08, "energy_above_hull_meV_per_atom": 68, "cohesive_energy_eV_per_atom": 4.48, "band_gap_eV": 0.0, "states_at_fermi_level_per_eV_per_atom": 0.44, "unenhanced_sommerfeld_coefficient_mJ_per_K2_per_mol_of_atoms": 1.03, "density_g_per_cm3": 10.13, "volume_Å3_per_atom": 13.43, "magnetic_order": "ferromagnetic", "kind_of_order_is_decided_in_this_method": true, "net_moment_μB_per_formula_unit": 5.94, "dimensions_of_bonding": 3, "is_polar": false, "nearest_neighbours_Å": {"Co–Pd": 2.66, "Fe–Pd": 2.66}, "neighbours": {"Fe": "8 Pd at 2.66 Å and 4 Co at 2.68 Å [cuboctahedron]", "Co": "8 Pd at 2.66 Å and 4 Fe at 2.68 Å [cuboctahedron]", "Pd": "4 Fe at 2.66 Å, 4 Co at 2.66 Å and 4 Pd at 2.68 Å [cuboctahedron]"}, "shortest_distances_of_other_pairs_Å": {"Fe–Fe": 3.74, "Co–Co": 3.74}, "lowest_mixture_of_other_formulas": [{"formula": "Fe2Pd7", "space_group": "Fmmm", "share_of_atoms": 0.643, "formation_energy_eV_per_atom": -0.157, "structure_is_by_analogy": true}, {"formula": "Fe3Co4", "space_group": "I4/mmm", "share_of_atoms": 0.25, "formation_energy_eV_per_atom": -0.189, "structure_is_from": "Alexandria"}, {"formula": "Co", "share_of_atoms": 0.107}], "energy_above_that_mixture_meV_per_atom": 68}, "notes_on_the_results": {"notes": ["The formation energy is relative to ferromagnetic bcc Fe, ferromagnetic fcc Co (lower in r²SCAN than its usual form) and fcc Pd (ferromagnetic in r²SCAN, unlike the real metal; the moments lower that metal by about 10 meV per Pd atom)."]}, "run_times": {"relaxation_and_ground_state": ["The learned potential PET-OMat, first guess at the structure, which DFT may not use (4 atoms): 9 s on 4 vCPUs (AMD EPYC).", "r²SCAN single point, 18 runs: from 4 s (4 atoms, 180 k-points, spin-polarised) to 1.7 min (16 atoms, 196 k-points, spin-polarised, light settings) on 4 vCPUs, summing to 7.4 min.", "r²SCAN single point (16 atoms, 400 k-points, spin-polarised): 48 s on 16 vCPUs (Intel Xeon).", "r²SCAN relaxation (4 atoms, 686 k-points, spin-polarised, 5 steps): 51 s on 4 vCPUs (Intel Xeon).", "r²SCAN relaxation, 5 runs (spin-polarised): from 15 s (8 atoms, 384 k-points, 7 steps) to 31 s (16 atoms, 196 k-points, 6 steps) on 16 vCPUs (Intel Xeon), summing to 1.9 min.", "r²SCAN single point (4 atoms, 588 k-points, spin-polarised, light settings): 37 s on 4 vCPUs (AMD EPYC).", "r²SCAN single point with band energies (4 atoms, 3,920 k-points, bands at 354 k-points, spin-polarised): 14 s on 16 vCPUs (Intel Xeon).", "Together these used 83 vCPU-minutes."]}}